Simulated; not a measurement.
{"film": "amorphous Ga–Zn oxide (Ga:Zn = 2:1)", "defect": "one added H", "method": "Plane-wave PAW DFT in VASP 6.6.1, with the potentials In_d, Ga_d_GW, Zn, O and H, at 450 eV, in a periodic amorphous cell of about 72 metal atoms, made self-consistent at the one k-point (¼, ¼, ¼). Each run begins with a rough one in PBEsol, which in a charged cell gives a BRMIX warning, as it starts from neutral atoms. Every run is a single point at a structure that r²SCAN relaxed in our DFT code, in a cell that a learned potential had quenched. A defect's structure is a minimum from a search about one site. It needn't be the lowest there, nor its charge the stable one. The cell has one defect for about 100 O, and a uniform background cancels any charge. Its O are matched to the perfect film's by the least movement, which also names any vacant site, and a distance from the defect is from the nearest of that site and its H. The O K edge is the absorption of X-rays by one O's 1s electron, in the dipole approximation, as the mean of three polarisations. The cell is made self-consistent, without spin, with a whole 1s electron or half of one taken from that O and from the cell, in the meta-GGA r²SCAN or LAK. With that density held, the empty levels are found at four special k-points. A line's energy is its level, plus the cost in total energy of the whole hole in the same functional, plus one constant for each method, which puts crystalline ZnO's highest peak at 537.6 eV, the median of seven published spectra, which span 1.1 eV. Lines are Gaussians, 1 eV wide at half height, and there are no vibrations or excitations of a second electron. Everything is for 528 to 548 eV. The edge is where the cross-section first reaches 0.25 Mb, the mean energy is weighted by it, and a peak is a maximum that stands out by 3% of the highest. An initial-state shift is the depth of r²SCAN's 1s level with no hole, less the mean in the perfect cell. For that, the levels of the half of the atoms that lie furthest from the defect are aligned with the perfect cell's. The O is the hydroxyl's, or at a vacancy the one within 4 Å whose level the vacancy changes most, up or down. It's compared with the O at the same site of the perfect film. A film's spectrum would be the mean over all its O. The initial-state shifts aren't corrected for the charged defect's periodic images or background. In, Ga and Zn count as bonded to O within 2.65, 2.35 and 2.5 Å, and to H within 2.45, 2.2 and 2.25, and H to O within 1.3.", "film's_making": "The film is modelled by 8 cubic, periodic and stoichiometric cells of 168 atoms, with no surface and no hydrogen of their own. A learned potential cooled each from a melt, at 10 K/ps from 1,900 to 700 K, at no pressure. r²SCAN relaxed the cells to zero pressure, though a cube keeps a shear stress of about 1 GPa, and aged them: it put a vacancy (neutral, and +2) or a proton at each O, or a hydride beside each metal atom, relaxed, undid that and relaxed again, and kept any form that was over 0.04 eV lower with no O–O or metal–metal bond. A wider search can still find lower ones. A sputtered or ALD film isn't made so, and its structure may differ.", "known_errors": "At three sites in r²SCAN with a whole hole, a 3×3×3 mesh in place of the four k-points changed the cross-section by 1% on average, and moved the edge and peaks by at most 0.1 eV, though a faint peak can come or go. No larger cell was tried, and no second code has repeated a spectrum.", "lab_check": "Six measured peaks of crystalline β-Ga₂O₃, In₂O₃ and Mg(OH)₂ were compared with our nearest ones. On the scale that we had fixed beforehand, from the highest peaks of ZnO and MgO, r²SCAN's with a whole hole were 1.0 eV off on average, or 30% of the peaks' spacing, which misses our bar of 15%. That matched different peaks of MgO, so after seeing the spectra we set the scale here on ZnO alone. On it the miss is 0.5 eV (15%) with a whole hole in either functional, which is no fresh test. Half a hole does as well on the oxides, but gives no separate first peak in the hydroxide. The heights weren't checked, and we found no measured spectrum of a film like these or of a defect.", "series": "O K edges: added H atoms in amorphous Ga–Zn oxide (Ga:Zn = 2:1)", "cell": {"name": "cell 2, site 126", "atoms_with_no_defect": "Ga48 Zn24 O96", "side_Å": 12.77, "film's_density_g/cm³": 5.08}, "charge": "+1", "hydrogen_is": "a hydroxyl", "atoms_within_4_Å_of_the_defect_or_described_below,_by_their_numbers_in_this_cell,_xyz_in_Å": "H 168: 0.00 0.00 0.00; O 101: 0.41 -0.61 -0.70; O 83: -0.17 1.18 1.05; Zn 53: 1.07 0.82 -1.79; Zn 63: 2.20 -0.98 0.28; O 126: 0.40 -1.36 2.05; Zn 48: -0.77 -2.01 -1.36; Ga 24: -0.44 0.28 2.62; O 93: -0.20 2.41 -1.29; O 82: 2.60 0.88 -0.38; Zn 71: 1.59 2.26 0.83; Ga 34: -1.38 2.52 0.32; O 135: -2.51 -1.23 -1.51; O 74: -2.59 1.80 -0.99; Ga 8: -0.27 -3.01 1.58; O 119: -1.06 -3.47 0.01; O 122: -2.17 -0.31 3.05; O 107: -1.51 0.80 -3.49; Ga 46: -1.54 2.44 -2.65; O 140: 2.93 -2.44 -0.88; O 85: 0.43 -3.22 -2.24", "O": "atom 101", "is": "a hydroxyl's O", "neighbours_(and_how_many_O_each_metal_has)": "Zn at 1.91 Å (4 O), Zn at 1.95 Å (4 O), Zn at 2.07 Å (4 O); H at 1.017 Å", "from_the_defect_Å": 1.02, "in_the_perfect_film": "Zn at 1.81 Å (4 O), Zn at 1.84 Å (4 O), Zn at 1.91 Å (5 O)", "moved_from_there_Å": 0.37, "initial-state_shift_in_r²SCAN_eV": 0.84, "of_which_the_change_from_the_perfect_film_eV": 2.07, "absorption_in_the_perfect_film": {"cross-section_in_Mb_at_every_0.5_eV_from_528_eV": {"r²SCAN, whole hole": "0.00 0.00 0.00 0.00 0.01 0.03 0.11 0.24 0.38 0.51 0.63 0.72 0.74 0.75 0.76 0.74 0.67 0.62 0.64 0.70 0.70 0.63 0.63 0.66 0.65 0.54 0.49 0.48 0.43 0.39 0.40 0.40 0.42 0.50 0.57 0.60 0.58 0.50 0.47 0.47 0.43", "r²SCAN, half a hole": "0.00 0.00 0.00 0.01 0.02 0.06 0.14 0.25 0.37 0.47 0.58 0.66 0.69 0.79 0.83 0.78 0.71 0.71 0.78 0.82 0.77 0.74 0.76 0.77 0.74 0.68 0.64 0.58 0.51 0.50 0.47 0.45 0.49 0.58 0.66 0.69 0.63 0.60 0.61 0.57 0.53", "LAK, whole hole": "0.00 0.00 0.00 0.00 0.02 0.08 0.18 0.31 0.42 0.54 0.63 0.68 0.71 0.73 0.73 0.70 0.63 0.59 0.62 0.68 0.68 0.62 0.62 0.65 0.59 0.48 0.45 0.45 0.40 0.38 0.40 0.41 0.43 0.49 0.56 0.59 0.54 0.47 0.46 0.46 0.42"}, "peaks_in_eV_(and_Mb)": {"r²SCAN, whole hole": "535.0 (0.76), 537.7 (0.72), 539.7 (0.67), 545.5 (0.60)", "r²SCAN, half a hole": "534.9 (0.83), 537.4 (0.82), 539.4 (0.77), 545.4 (0.69)", "LAK, whole hole": "535.0 (0.73), 537.7 (0.69), 539.5 (0.65), 545.5 (0.59)"}, "edge_eV": {"r²SCAN, whole hole": 531.53, "r²SCAN, half a hole": 531.48, "LAK, whole hole": 531.26}, "mean_energy_eV": {"r²SCAN, whole hole": 539.19, "r²SCAN, half a hole": 539.46, "LAK, whole hole": 539.06}}, "absorption_with_the_defect": {"cross-section_in_Mb_at_every_0.5_eV_from_528_eV": {"r²SCAN, whole hole": "0.00 0.00 0.00 0.00 0.00 0.00 0.00 0.00 0.00 0.03 0.10 0.21 0.36 0.49 0.62 0.70 0.75 0.81 0.87 0.87 0.90 1.02 1.14 1.32 1.43 1.27 1.13 0.82 0.51 0.41 0.41 0.46 0.48 0.43 0.41 0.43 0.44 0.45 0.44 0.41 0.39", "r²SCAN, half a hole": "0.00 0.00 0.00 0.00 0.00 0.00 0.00 0.00 0.01 0.04 0.11 0.24 0.36 0.45 0.54 0.60 0.64 0.70 0.75 0.71 0.68 0.72 0.80 0.95 1.09 1.28 1.67 1.75 1.22 0.79 0.66 0.65 0.61 0.59 0.58 0.56 0.57 0.58 0.56 0.54 0.50", "LAK, whole hole": "0.00 0.00 0.00 0.00 0.00 0.00 0.00 0.00 0.01 0.06 0.14 0.24 0.36 0.48 0.60 0.67 0.74 0.82 0.85 0.84 0.88 0.96 1.08 1.30 1.42 1.27 1.09 0.77 0.49 0.39 0.39 0.43 0.46 0.43 0.42 0.45 0.45 0.44 0.42 0.41 0.39"}, "peaks_in_eV_(and_Mb)": {"r²SCAN, whole hole": "539.9 (1.43), 543.8 (0.48), 546.5 (0.45)", "r²SCAN, half a hole": "536.9 (0.75), 541.3 (1.81)", "LAK, whole hole": "539.9 (1.42), 543.9 (0.46)"}, "edge_eV": {"r²SCAN, whole hole": 533.64, "r²SCAN, half a hole": 533.54, "LAK, whole hole": 533.53}, "mean_energy_eV": {"r²SCAN, whole hole": 540.02, "r²SCAN, half a hole": 540.74, "LAK, whole hole": 540.0}}, "change_from_the_perfect_film_eV": {"edge": {"r²SCAN, whole hole": 2.1, "r²SCAN, half a hole": 2.06, "LAK, whole hole": 2.27}, "mean energy": {"r²SCAN, whole hole": 0.83, "r²SCAN, half a hole": 1.28, "LAK, whole hole": 0.93}}, "run_times": ["r²SCAN ground state, with core levels and field gradients, in VASP, 2 runs (168 to 169 atoms): 451 to 558 s each on 16 vCPUs (AMD EPYC, Intel Xeon).", "r²SCAN single point with a core hole, and its absorption at that density, in VASP, 2 runs (168 to 169 atoms): 1,722 to 1,823 s each on 16 vCPUs (AMD EPYC, Intel Xeon).", "r²SCAN single point with half a core hole, and its absorption at that density, in VASP, 2 runs (168 to 169 atoms): 2,346 to 2,628 s each on 16 vCPUs (AMD EPYC).", "LAK single point with a core hole, and its absorption at that density, in VASP, 2 runs (168 to 169 atoms): 1,431 to 2,108 s each on 16 vCPUs (AMD EPYC, Intel Xeon).", "LAK ground state, with core levels and field gradients, in VASP, 2 runs (168 to 169 atoms): 470 to 747 s each on 16 vCPUs (AMD EPYC)."]}